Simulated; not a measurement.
{"formula": "NaCuZrTeSe2", "space_group": "Cmcm", "property": "orbital make-up of the electronic states", "method": {"name": "r²SCAN, with Löwdin's projections of the states", "program": "our DFT code", "known_error": "In our tests on 61 crystals, our DFT code and VASP agreed within 0.05 eV on a centre and 1 point on a share nine times in ten, but another choice of orbitals often changes a share by 10 to 60% of itself, and typically moves a centre by 0.1 eV, or by 0.3 for an early metal's d and 0.7 for a metal's p."}, "notes": ["Our DFT code projects the states on free atoms' orbitals, made orthogonal by Löwdin's method, and our own script averages over energy, so counts and shares are approximate.", "A shell's centre is the mean energy of the middle 80% of its filled states, over all its element's atoms, and its marks are the means around their 10% and 90% points. Its count includes its share of the bonds, so a formally empty shell has one too.", "Energies are from the Fermi level, and states are counted down to −12 eV, or −17 for Zr 4d, Te 5s, Te 5p and Se 4p. A shell may have gaps between its marks, so its centre is a mean and needn't be a level. Weight in a distant band can pull a mark far out, and the centre too.", "Densities of states are of both spins, and are converged to about 5%, except beside narrow peaks and in dips. Those at the Fermi level are averaged over about 0.1 eV, so beside a steep edge they take in its tail.", "The rest of the states lies in shells that aren't named, such as most elements' outer s, or in no orbital, as between the atoms. Most metals' empty p shells aren't projected on, so their neighbours' counts and shares take in part of that weight.", "These states are calculated without spin–orbit coupling, which would split Se 4p and Te 5p.", "The remaining notes are on the crystal's structure and ground state.", "r²SCAN puts Cu's and Ag's filled d levels too high, so such a compound's gap is typically 0.6 to 1.1 eV too narrow, and can close."], "structure": {"cell": {"a": 3.901, "b": 14.154, "c": 10.562}, "sites": [["Na", "4c", 0, 0.2184, 0.25], ["Cu", "4c", 0, 0.5238, 0.25], ["Zr", "4a", 0, 0, 0], ["Te", "4c", 0, 0.9039, 0.25], ["Se", "8f", 0, 0.3763, 0.5662]], "relaxed_in": "r²SCAN", "starting_structure": "a calculated one from the Open Quantum Materials Database"}, "values": {"filled_shells": {"Cu 3d": {"electrons_per_atom": 9.7, "centre_eV": -3.17, "lower_mark_eV": -4.4, "upper_mark_eV": -1.8}, "Zr 4d": {"electrons_per_atom": 2.8, "centre_eV": null, "lower_mark_eV": null, "upper_mark_eV": -1.7}, "Te 5s": {"electrons_per_atom": 1.8, "centre_eV": -11.89, "lower_mark_eV": -12.2, "upper_mark_eV": -8.9}, "Te 5p": {"electrons_per_atom": 4.7, "centre_eV": -3.36, "lower_mark_eV": -5.4, "upper_mark_eV": -1.2}, "Se 4p": {"electrons_per_atom": 4.8, "centre_eV": -3.72, "lower_mark_eV": -5.3, "upper_mark_eV": -1.8}}, "states_at_the_fermi_level_per_eV_per_atom": 0.049, "mean_states_per_eV_per_atom_in_ranges_from_the_fermi_level": {"−1.5 to 0 eV": 0.23, "−0.3 to 0 eV": 0.033, "0 to 0.3 eV": 0.21, "0 to 1.5 eV": 0.56}, "shares_at_the_fermi_level_percent": {"Zr 4d": 69, "Se 4p": 11, "Te 5p": 10, "Cu 3d": 4, "the rest": 7}, "states_at_the_fermi_level_per_eV_per_atom_of_its_element": {"Cu 3d": 0.011, "Zr 4d": 0.2, "Te 5s": 0.001, "Te 5p": 0.028, "Se 4p": 0.016}}, "ground_state": {"method": "r²SCAN", "program": "our DFT code", "energy_above_hull_meV_per_atom": 18, "magnetic_order": "none"}, "notes_on_the_results": {"notes": ["Part of Zr 4d lies far down, among the s bands, which pull its lower mark down to −9.0 eV, and can pull its centre too, which comes out at −3.79 eV, so neither is given as a value.", "Within 1.5 eV of the Fermi level the density of states, per eV and atom and averaged over about 0.1 eV, is highest (1.01) at +1.00 eV. Within 1.5 eV of the Fermi level it is lowest (0.028) at −0.10 eV.", "The remaining notes are on the crystal's structure and ground state.", "Spin–orbit coupling takes the ground state's density of states at the Fermi level from 0.05 to 0.07 per eV per atom."]}, "run_times": {"this_property": ["Our DFT code, r²SCAN single point with density of states (12 atoms, 400 k-points, 2,268-point k-mesh for the density of states): 81 s on 16 vCPUs (Intel Xeon)."]}}